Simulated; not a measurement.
{"formula": "LiCl", "space_group": "Fm-3m", "property": "relaxed structure and ground state", "method": {"name": "optB88-vdW", "program": "VASP 6.6.1", "in_general": "The crystal is relaxed with density functional theory in VASP, a plane-wave PAW code, using optB88-vdW, a nonlocal van der Waals functional, with spin. DFT starts from a learned potential's guess (PET-MAD or PET-OMat) where that lies near the starting structure, and from the starting structure too where the guess goes far. A few collinear magnetic orders are tried wherever a moment survives, and the relaxation keeps the starting symmetry unless such an order lowers it. All this is at 0 K, for perfectly ordered crystals, without zero-point energy, spin–orbit coupling or a Hubbard U. VASP gives the energies, forces and stresses, and our own optimiser moves the atoms and the cell, with the stress corrected for the finite cutoff."}, "structure": {"cell": {"a": 5.105}, "sites": [["Li", "4a", 0, 0, 0], ["Cl", "4b", 0.5, 0.5, 0.5]], "relaxed_in": "optB88-vdW", "starting_structure": "a measured one from the Crystallography Open Database", "before_relaxation": {"space_group": "Fm-3m", "cell": {"a": 5.143}, "sites": [["Li", "4a", 0, 0, 0], ["Cl", "4b", 0.5, 0.5, 0.5]]}}, "values": {"volume_Å3_per_atom": 16.63, "density_g_per_cm3": 2.12, "formation_energy_eV_per_atom": -2.087, "band_gap_eV": 6.47, "least_direct_gap_eV": 6.47, "magnetic_order": "none"}, "measured": ["Measured at an unlisted temperature: a = 5.143 Å (Physikalische Zeitschrift 24, 209, 1923; COD 1010326). Cells that old were often given in kX units, and so may be 0.2% too short. The relaxed volume is 2.2% smaller."], "notes_on_the_results": {"notes": ["Relaxed LiCl: space group Fm-3m, 2 atoms in the primitive cell, 16.63 Å³ per atom, 2.12 g/cm³", "Neighbours: Li has 6 Cl at 2.55 Å [LiCl₆ octahedron]. Cl has 6 Li at 2.55 Å. The shortest Li–Li distance is 3.61 Å.", "Formation energy: −2.087 eV per atom, from bcc Li (space group Im-3m) and Cl₂ molecules.", "Magnetism: no moments survive from a start with parallel spins.", "Band gap (optB88-vdW): 6.47 eV, direct, at Γ. The valence bands are as high at a point near k = (0.11, 0.11, 0), to within 0.01 eV. Here k is in the reciprocal axes of the conventional cell."]}, "run_times": {"this_calculation": ["VASP, optB88-vdW single point, 2 runs (2 atoms): 7 s (5×5×5 k-mesh, spin-polarised, light settings) and 7 s (8×8×8 k-mesh) on 16 vCPUs (AMD EPYC).", "The learned potential PET-OMat, finite-difference Hessian to precondition DFT's relaxation (2 atoms): 10 s on 4 vCPUs (AMD EPYC).", "VASP, optB88-vdW relaxation (2 atoms, 5×5×5 k-mesh, 3 steps): 13 s on 16 vCPUs (Intel Xeon).", "VASP, optB88-vdW single point with band energies (2 atoms, 7×7×7 k-mesh, bands at 81 k-points): 13 s on 16 vCPUs (AMD EPYC).", "Together these used 11 vCPU-minutes."]}}